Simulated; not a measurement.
{"formula": "Y0.208Lu1.792O3", "space_group": "Ia-3", "property": "random alloy", "of": {"alloy": "(Y1-xLux)2O3", "x": 0.896}, "method": {"name": "r²SCAN on a special quasirandom cell of 120 atoms, at 0 K and without the entropy of mixing; the gap is HSE06's without spin–orbit coupling, self-consistent on one k-point, plus what a dense mesh adds in the end members, and with degenerate band edges averaged", "program": "The DFT code, and icet 4.0 for the arrangement", "known_error": "In our tests on crystals other than halides to which it gave 4 to 6 eV, HSE06 missed 14 measured band gaps by 0.4 eV on average, nearly always too narrow, and 28 edges of absorption by as much, either way; in 15 alloys, mostly of tetrahedral semiconductors, its bowing was 0.2 eV off on average."}, "notes": ["In our tests two codes' mixing energies differed by up to 1.3 meV per atom, which here would be 0.03 eV in the interaction parameter.", "The distances are means over each shared site's 6 nearest atoms.", "Y is spread evenly over 2 kinds of site, though real atoms may prefer one.", "The formation energy is relative to hcp Lu (ferromagnetic in r²SCAN, unlike the real metal; the moments lower it by about 25 meV per atom), hcp Y (ferromagnetic in r²SCAN, unlike the real metal; the moments lower it by about 40 meV per atom) and O₂ molecules.", "Our list of phases has no other structure of this formula, so none was compared."], "caution": "Some of these results are doubtful; see the notes after them.", "values": {"band_gap_eV": 5.38, "band_gap_with_spin_orbit_eV": 5.18, "gap_type": null, "valence_top_at": "Γ", "conduction_bottom_at": "Γ", "bowing_at_this_x_eV": 0.15, "bowing_with_spin_orbit_eV": 0.33, "end_members_gaps_in_this_structure_eV": {"Y2O3": 5.65, "Lu2O3": 5.36}, "mixing_energy_meV_per_atom": 1.2, "interaction_parameter_eV_per_shared_site": 0.032, "formation_energy_eV_per_atom": -3.86, "density_g_per_cm3": 9.02, "volume_Å3_per_atom": 14.0, "volume_above_vegards_law_percent": 0.0, "mean_nearest_neighbour_distances_Å": {"Y–O": 2.27, "Lu–O": 2.23}}, "structure": {"cell": {"a": 10.385}, "sites": [[{"Y": 0.104, "Lu": 0.896}, "8a", 0, 0, 0], [{"Y": 0.104, "Lu": 0.896}, "24d", 0.2831, 0, 0.25], ["O", "48e", 0.0975, 0.1416, 0.6298]], "relaxed_in": "r²SCAN", "starting_structure": "one between the relaxed Y2O3 and Lu2O3, both begun in the structure of Y2O3, which is a measured one from the Crystallography Open Database"}, "ground_state": {"method": "r²SCAN", "program": "dft", "energy_above_hull_meV_per_atom": 1}, "notes_on_the_results": {"notes": ["The direct and indirect gaps are too close to tell which is the smaller.", "The gap with spin–orbit coupling is HSE06's, less the 0.20 eV that the coupling takes from r²SCAN's gap in this cell.", "The structure is the supercell's average, in Y2O3's symmetry, and the atoms lie up to 0.05 Å from its sites. A learned potential took the relaxation's first steps, and DFT finished it."]}, "run_times": {"this_property": ["The learned potential PET-MAD, first guess at the structure, which DFT may not use, 2 runs (40 atoms): 11 to 13 s each on 4 vCPUs.", "r²SCAN single point, 5 runs (40 atoms): from 15 s (4×4×4 k-mesh) to 1.7 min (3×3×3 k-mesh, spin-polarised) on 4 vCPUs, summing to 4.0 min.", "r²SCAN single point (40 atoms, 5×5×5 k-mesh): 18 s on 16 vCPUs (AMD EPYC).", "r²SCAN relaxation, 3 runs: from 12 s (40 atoms, 3×3×3 k-mesh, 4 steps) to 11 min (120 atoms, 2×2×2 k-mesh, 4 steps) on 16 vCPUs (AMD EPYC), summing to 13 min.", "r²SCAN single point with band energies, 2 runs (40 atoms, 3×3×3 k-mesh): 2 s (bands at 12 k-points) and 3 s (bands at 26 k-points) on one H100 GPU.", "r²SCAN single point with band energies, 2 runs: 30 s (40 atoms, 3×3×3 k-mesh, bands at 25 k-points) and 11 min (120 atoms, 1 k-point, bands at 14 k-points) on 16 vCPUs (AMD EPYC).", "r²SCAN single point with band energies, 3 runs (40 atoms): from 17 s (3 k-points, bands at 3 k-points) to 47 s (3×3×3 k-mesh, bands at 2 k-points) on 4 vCPUs (Intel Xeon), summing to 92 s.", "The learned potential PET-MAD, relaxations of the shaken end members, with the choice of their supercell (120 atoms): 38 s on 4 vCPUs (Intel Xeon).", "HSE06 single point with band energies, 3 runs (40 atoms, bands at 3 k-points): from 2.7 min to 4.3 min (both of those: 3 k-points) on 16 vCPUs, summing to 9.9 min.", "HSE06 single point with band energies (40 atoms, 3×3×3 k-mesh, bands at 3 k-points): 1.9 min on 32 vCPUs (AMD EPYC).", "icet and the learned potential PET-MAD, search for a special quasirandom structure, and its relaxation to start DFT from (120 atoms): 62 s on 4 vCPUs (Intel Xeon).", "r²SCAN+SOC single point with band energies, 3 runs: from 1.8 min (40 atoms, 3 k-points, bands at 3 k-points) to 55 min (120 atoms, 1 k-point, bands at 1 k-point) on 16 vCPUs, summing to 60 min.", "HSE06 single point with unfolded bands (120 atoms, 1 k-point, bands at 3 k-points): 34 min on 32 vCPUs (AMD EPYC).", "Together these used 45 vCPU-hours and 5 s of an H100.", "Its runs, timed or not, include those on its pure end members."]}}